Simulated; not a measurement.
{"material": "PdTe on BAs(001)", "family": "metallic compounds on III–V and II–VI semiconductors", "design": {"semiconductor": "BAs", "face": "(001)", "contact": "PdTe"}, "name": "PdTe on BAs(001)", "semiconductor": "BAs", "semiconductor_face": "(001)", "contact": "PdTe", "contact_structure": "relaxed from COD 1538227", "contact_space_group": "P6_3/mmc", "spin": "none, so any magnetic order is left out", "terminating_element": null, "segregated_element": null, "method": "Periodic cells of alternating semiconductor and contact, each with two interfaces and its own orientation of the contact, which takes the strain. The learned potential PET-MAD chose each cell's endings and arrangement. Our DFT code then relaxed all but the semiconductor's middle in r²SCAN (PAW, 480 eV). A barrier joins r²SCAN's Fermi level to the bulk's HSE06 band edges through the electrostatic potential in that middle, with spin–orbit coupling in the valence edge. It and the interface energy are means of the cell's two interfaces. The interface energy is against the bulk semiconductor and the strained contact, whose strain energy is the learned potential's, at the chemical potentials given, which are in the middle of any range that is left free, and against the pure element for any added atoms. That with no reservoir has each cell at the potentials that favour it least, of those that the two crystals allow. A relaxation has settled once its forces are under 0.12 eV/Å and the next step promises under 0.03 eV, or once they are under 0.35 eV/Å and two steps have gained under 0.03 eV.", "check_against_measurements": {"summary": "This method failed its comparison with measurements on such contacts. Against 47 published barriers of cleanly laid contacts on III–V crystals, nearly all pure metals and two on an antimony-covered face, it was 0.30 eV off (root mean square), and 0.19 eV too low on average. The difference between two contacts on one crystal was 0.22 eV off, which is worse than the 0.17 eV of predicting none, though the difference between two semiconductors under one metal did beat that. These compounds, the ordered alloys and interface energies are unchecked. So these values are this method's, and aren't known to be a real contact's.", "properties": {}}, "notes": ["arsenic's chemical potential is against its layers as r²SCAN relaxed them, which lie much further apart than in grey arsenic", "every interface is clean and at 0 K; the search lets the outer 3 to 4 Å of each crystal mix, which for a reactive metal can take up most or all of the contact, as that may be only 11 Å thick", "the search is short and can miss the lowest arrangement, and the barriers have no image lowering or band bending", "the k-mesh is shifted to leave out the zone's centre, so states at a band's very edge aren't sampled; a negative barrier means that the Fermi level lies in the band, and its size is rough", "VASP supplied the band edges' small steps from the k-mesh to the true extrema, and the spin–orbit shift"], "caution": "Some of these results are doubtful; see the notes after them.", "electron_barrier_eV": 1.53, "hole_barrier_eV": 0.23, "hse06_band_gap_eV": 1.76, "interface_energy_J_per_m2": 0.39, "interface_energy_with_no_reservoir_J_per_m2": 0.73, "values_are": "means over the cells", "cells_without_a_result": 0, "barrier_standard_error_eV": 0.1, "barrier_standard_error_is": "from the 0.14 eV by which such a contact's cells usually scatter", "chemical_potentials_against_the_elements_eV": {"B": -0.1, "As": -0.1, "Pd": -0.36, "Te": -0.36}, "cells": [{"contact_face": "(0001)", "contact_strains_percent": [-2.9, -6.6], "area_angstrom2": 68.7, "formula": "As54B48Pd27Te20", "electron_barrier_eV": 1.51, "hole_barrier_eV": 0.25, "interface_energy_J_per_m2": 0.3, "k_mesh": [4, 4, 1], "largest_force_eV_per_angstrom": 0.078, "relaxation_settled": true, "thickest_mixed_layer_angstrom": 0.0, "contact_atoms": 47, "contact_atoms_over_3.6_angstrom_from_the_semiconductors": 35, "structure_from_the_learned_potential": {"lattice_angstrom": [[-6.769, 0.0, 0.0], [-3.384, -10.154, 0.0], [3.875, 4.72, 35.471]], "species": ["Pd", "Pd", "Pd", "Pd", "Pd", "Te", "Te", "Te", "Te", "Te", "Pd", "Pd", "Pd", "Pd", "Pd", "Pd", "As", "As", "As", "As", "As", "As", "B", "B", "B", "B", "B", "B", "As", "As", "As", "As", "As", "As", "B", "B", "B", "B", "B", "B", "As", "As", "As", "As", "As", "As", "B", "B", "B", "B", "B", "B", "As", "As", "As", "As", "As", "As", "B", "B", "B", "B", "B", "B", "As", "As", "As", "As", "As", "As", "B", "B", "B", "B", "B", "B", "As", "As", "As", "As", "As", "As", "B", "B", "B", "B", "B", "B", "As", "As", "As", "As", "As", "As", "B", "B", "B", "B", "B", "B", "As", "As", "As", "As", "As", "As", "B", "B", "B", "B", "B", "B", "As", "As", "As", "As", "As", "As", "Pd", "Pd", "Pd", "Pd", "Pd", "Pd", "Te", "Te", "Te", "Te", "Te", "Pd", "Pd", "Pd", "Pd", "Pd", "Te", "Te", "Te", "Te", "Te", "Pd", "Pd", "Pd", "Pd", "Pd", "Te", "Te", "Te", "Te", "Te"], "cartesian_positions_angstrom": [[-6.216, -6.932, -14.122], [-2.774, -4.972, -14.075], [-6.205, -3.023, -14.023], [-9.524, -9.127, -13.916], [-2.82, -0.844, -13.862], [-8.508, -6.996, -12.607], [-1.752, -2.964, -12.556], [-5.068, -8.754, -12.432], [-5.056, -5.025, -12.35], [-5.078, -1.204, -12.281], [-6.463, -6.836, -10.714], [-6.471, -3.257, -10.704], [-3.092, -0.104, -10.678], [-3.73, -6.872, -10.66], [-3.729, -3.266, -10.638], [-3.518, -10.144, -10.639], [-6.75, -5.061, -9.055], [-3.4, -5.079, -9.027], [-6.75, -8.513, -8.992], [-6.76, -1.65, -8.933], [-3.409, -8.485, -8.922], [-3.382, -1.663, -8.901], [-8.456, -5.073, -7.857], [-5.08, -5.07, -7.809], [-8.451, -8.471, -7.798], [-1.683, -1.702, -7.75], [-5.094, -8.476, -7.746], [-5.078, -1.658, -7.741], [-8.451, -6.758, -6.622], [-1.685, -3.405, -6.596], [-5.086, -6.758, -6.591], [-5.078, -3.386, -6.588], [-8.461, -10.135, -6.556], [-1.694, -0.005, -6.551], [-6.772, -6.76, -5.392], [-6.767, -3.391, -5.387], [-3.382, -6.764, -5.405], [-3.383, -3.392, -5.392], [-3.386, 0.001, -5.364], [-6.77, 0.008, -5.366], [-6.77, -5.076, -4.186], [-6.769, -1.694, -4.187], [-3.382, -5.078, -4.192], [-3.384, -1.697, -4.187], [-6.769, -8.453, -4.186], [-3.384, -8.451, -4.188], [-5.077, -8.461, -2.992], [-5.077, -5.077, -2.992], [-8.461, -8.461, -2.992], [-8.461, -5.077, -2.992], [-1.692, -1.692, -2.992], [-5.077, -1.692, -2.992], [-5.077, -6.769, -1.795], [-5.077, -3.384, -1.795], [-8.461, -6.769, -1.795], [-1.692, -3.384, -1.795], [-5.077, -10.154, -1.795], [-8.461, -10.154, -1.795], [-6.769, 0.0, -0.598], [-3.384, -6.769, -0.598], [-3.384, 0.0, -0.598], [-6.769, -6.769, -0.598], [-6.769, -3.384, -0.598], [-3.384, -3.384, -0.598], [-3.384, -8.461, 0.598], [-3.384, -5.077, 0.598], [-6.769, -8.461, 0.598], [-6.769, -5.077, 0.598], [-6.769, -1.692, 0.598], [-3.384, -1.692, 0.598], [-5.077, -1.692, 1.795], [-8.461, -8.461, 1.795], [-1.692, -1.692, 1.795], [-5.077, -8.461, 1.795], [-5.077, -5.077, 1.795], [-8.461, -5.077, 1.795], [-5.077, 0.0, 2.992], [-8.461, -6.769, 2.992], [-1.692, 0.0, 2.992], [-5.077, -6.769, 2.992], [-5.077, -3.384, 2.992], [-1.692, -3.384, 2.992], [-3.385, -3.38, 4.189], [-3.386, 0.001, 4.189], [-6.77, -3.386, 4.189], [-6.769, -0.0, 4.184], [-3.385, -6.772, 4.186], [-6.77, -6.776, 4.19], [-3.387, -1.683, 5.391], [-6.773, -8.468, 5.398], [-6.769, -1.687, 5.382], [-3.382, -8.467, 5.385], [-3.384, -5.077, 5.376], [-6.77, -5.085, 5.38], [-5.075, -5.076, 6.568], [-8.465, -5.088, 6.572], [-5.068, -8.47, 6.582], [-1.688, -1.688, 6.581], [-5.084, -1.681, 6.588], [-8.471, -8.472, 6.6], [-1.691, -3.394, 7.751], [-5.062, -6.769, 7.757], [-5.086, -3.38, 7.76], [-8.475, -6.774, 7.789], [-1.678, -0.001, 7.796], [-8.476, -10.156, 7.826], [-6.75, -6.771, 8.933], [-3.384, -3.385, 8.928], [-6.78, -3.393, 8.957], [-6.754, -10.151, 8.99], [-3.405, -6.778, 9.008], [-0.018, -0.007, 9.064], [-6.76, -5.094, 10.114], [-3.36, -1.716, 10.121], [-6.734, -8.432, 10.128], [-3.413, -5.04, 10.148], [-6.808, -1.755, 10.221], [-3.414, -8.446, 10.266], [-8.455, -5.092, 11.807], [-4.997, -1.928, 11.83], [-8.34, -8.194, 11.862], [-5.117, -4.987, 11.87], [-1.79, -1.946, 11.935], [-5.202, -8.304, 11.982], [-3.423, -0.204, 13.391], [-6.779, -6.42, 13.567], [-3.329, -4.35, 13.858], [-6.665, -2.296, 13.897], [-3.257, -8.331, 13.954], [-2.348, -2.152, 15.13], [-5.669, -8.381, 15.2], [-5.694, -4.41, 15.305], [-5.597, -0.268, 15.299], [-2.276, -6.296, 15.413], [-7.9, -8.375, 16.791], [-4.598, -6.344, 16.917], [-7.936, -4.29, 16.865], [-4.546, -2.289, 16.791], [-1.242, -0.229, 16.766], [-5.74, -0.234, 18.31], [-5.676, -8.366, 18.402], [-2.244, -6.309, 18.402], [-5.687, -4.354, 18.445], [-2.302, -2.243, 18.34], [-3.395, -8.354, 19.942], [-6.805, -6.344, 20.044], [-3.407, -4.35, 19.972], [-6.78, -2.261, 19.872], [-3.421, -0.242, 19.814]]}, "structure_relaxed_in_r2scan": {"lattice_angstrom": [[-6.769, 0.0, 0.0], [-3.384, -10.154, 0.0], [3.866, 4.647, 35.501]], "species": ["Pd", "Pd", "Pd", "Pd", "Pd", "Te", "Te", "Te", "Te", "Te", "Pd", "Pd", "Pd", "Pd", "Pd", "Pd", "As", "As", "As", "As", "As", "As", "B", "B", "B", "B", "B", "B", "As", "As", "As", "As", "As", "As", "B", "B", "B", "B", "B", "B", "As", "As", "As", "As", "As", "As", "B", "B", "B", "B", "B", "B", "As", "As", "As", "As", "As", "As", "B", "B", "B", "B", "B", "B", "As", "As", "As", "As", "As", "As", "B", "B", "B", "B", "B", "B", "As", "As", "As", "As", "As", "As", "B", "B", "B", "B", "B", "B", "As", "As", "As", "As", "As", "As", "B", "B", "B", "B", "B", "B", "As", "As", "As", "As", "As", "As", "B", "B", "B", "B", "B", "B", "As", "As", "As", "As", "As", "As", "Pd", "Pd", "Pd", "Pd", "Pd", "Pd", "Te", "Te", "Te", "Te", "Te", "Pd", "Pd", "Pd", "Pd", "Pd", "Te", "Te", "Te", "Te", "Te", "Pd", "Pd", "Pd", "Pd", "Pd", "Te", "Te", "Te", "Te", "Te"], "cartesian_positions_angstrom": [[-6.249, -7.031, -14.105], [-2.748, -5.013, -14.14], [-6.223, -3.074, -14.065], [-9.512, -9.146, -13.979], [-2.795, -0.876, -13.94], [-8.541, -7.012, -12.627], [-1.776, -3.029, -12.62], [-5.065, -8.877, -12.43], [-5.03, -5.034, -12.369], [-5.119, -1.185, -12.372], [-6.565, -6.785, -10.745], [-6.572, -3.312, -10.727], [-3.261, -0.06, -10.68], [-3.728, -6.848, -10.663], [-3.737, -3.26, -10.672], [-3.462, -10.151, -10.652], [-6.758, -5.056, -9.03], [-3.4, -5.052, -9.026], [-6.76, -8.472, -8.992], [-6.765, -1.685, -8.943], [-3.392, -8.479, -8.928], [-3.384, -1.678, -8.906], [-8.463, -5.074, -7.842], [-5.076, -5.07, -7.81], [-8.447, -8.462, -7.789], [-1.684, -1.7, -7.759], [-5.088, -8.464, -7.768], [-5.081, -1.68, -7.75], [-8.458, -6.757, -6.606], [-1.688, -3.403, -6.589], [-5.081, -6.756, -6.592], [-5.079, -3.391, -6.582], [-8.464, -10.142, -6.568], [-1.696, 0.002, -6.571], [-6.77, -6.763, -5.393], [-6.768, -3.39, -5.386], [-3.383, -6.766, -5.397], [-3.384, -3.389, -5.389], [-3.386, -0.0, -5.377], [-6.772, 0.005, -5.378], [-6.769, -5.077, -4.19], [-6.77, -1.692, -4.191], [-3.384, -5.078, -4.194], [-3.385, -1.694, -4.19], [-6.77, -8.458, -4.192], [-3.385, -8.457, -4.192], [-5.077, -8.461, -2.992], [-5.077, -5.077, -2.992], [-8.461, -8.461, -2.992], [-8.461, -5.077, -2.992], [-1.692, -1.692, -2.992], [-5.077, -1.692, -2.992], [-5.077, -6.769, -1.795], [-5.077, -3.384, -1.795], [-8.461, -6.769, -1.795], [-1.692, -3.384, -1.795], [-5.077, -10.154, -1.795], [-8.461, -10.154, -1.795], [-6.769, 0.0, -0.598], [-3.384, -6.769, -0.598], [-3.384, 0.0, -0.598], [-6.769, -6.769, -0.598], [-6.769, -3.384, -0.598], [-3.384, -3.384, -0.598], [-3.384, -8.461, 0.598], [-3.384, -5.077, 0.598], [-6.769, -8.461, 0.598], [-6.769, -5.077, 0.598], [-6.769, -1.692, 0.598], [-3.384, -1.692, 0.598], [-5.077, -1.692, 1.795], [-8.461, -8.461, 1.795], [-1.692, -1.692, 1.795], [-5.077, -8.461, 1.795], [-5.077, -5.077, 1.795], [-8.461, -5.077, 1.795], [-5.077, 0.0, 2.992], [-8.461, -6.769, 2.992], [-1.692, 0.0, 2.992], [-5.077, -6.769, 2.992], [-5.077, -3.384, 2.992], [-1.692, -3.384, 2.992], [-3.385, -3.38, 4.19], [-3.384, 0.005, 4.19], [-6.769, -3.388, 4.19], [-6.769, 0.001, 4.186], [-3.384, -6.77, 4.188], [-6.77, -6.773, 4.191], [-3.384, -1.686, 5.387], [-6.771, -8.462, 5.394], [-6.768, -1.691, 5.379], [-3.383, -8.463, 5.384], [-3.384, -5.076, 5.379], [-6.77, -5.082, 5.388], [-5.071, -5.075, 6.576], [-8.468, -5.08, 6.582], [-5.072, -8.462, 6.581], [-1.686, -1.693, 6.578], [-5.082, -1.686, 6.579], [-8.466, -8.464, 6.594], [-1.691, -3.386, 7.774], [-5.071, -6.77, 7.773], [-5.08, -3.378, 7.764], [-8.463, -6.771, 7.786], [-1.687, -0.001, 7.776], [-8.465, -10.155, 7.797], [-6.76, -6.76, 8.972], [-3.394, -3.364, 8.964], [-6.763, -3.403, 8.974], [-6.754, -10.157, 8.982], [-3.388, -6.785, 8.999], [-0.014, 0.011, 9.01], [-6.735, -5.088, 10.182], [-3.376, -1.686, 10.179], [-6.744, -8.454, 10.132], [-3.395, -5.056, 10.121], [-6.782, -1.716, 10.144], [-3.404, -8.462, 10.24], [-8.504, -5.089, 11.838], [-5.122, -1.584, 11.862], [-8.342, -8.457, 11.908], [-4.983, -5.203, 11.918], [-1.655, -1.751, 11.912], [-5.188, -8.344, 11.981], [-3.382, -0.292, 13.583], [-6.797, -6.504, 13.542], [-3.283, -4.53, 13.958], [-6.702, -2.356, 13.911], [-3.293, -8.452, 13.992], [-2.299, -2.276, 15.235], [-5.648, -8.411, 15.357], [-5.662, -4.541, 15.246], [-5.656, -0.396, 15.39], [-2.324, -6.461, 15.506], [-7.926, -8.501, 16.828], [-4.629, -6.405, 16.982], [-7.895, -4.434, 16.873], [-4.544, -2.437, 16.815], [-1.227, -0.349, 16.85], [-5.731, -0.384, 18.362], [-5.688, -8.486, 18.42], [-2.238, -6.479, 18.427], [-5.708, -4.429, 18.501], [-2.264, -2.397, 18.35], [-3.405, -8.476, 19.956], [-6.794, -6.485, 20.039], [-3.396, -4.462, 19.949], [-6.791, -2.407, 19.962], [-3.392, -0.397, 19.831]]}}, {"contact_face": "(10-10)", "contact_strains_percent": [0.5, -5.0], "area_angstrom2": 68.7, "formula": "As60B54Pd24Te18", "electron_barrier_eV": 1.54, "hole_barrier_eV": 0.22, "interface_energy_J_per_m2": 0.47, "rough_electron_barriers_at_the_semiconductors_upper_and_lower_faces_from_the_field_in_its_middle_eV": [1.49, 1.59], "k_mesh": [4, 4, 1], "largest_force_eV_per_angstrom": 0.106, "relaxation_settled": true, "thickest_mixed_layer_angstrom": 0.0, "contact_atoms": 42, "contact_atoms_over_3.6_angstrom_from_the_semiconductors": 27, "structure_from_the_learned_potential": {"lattice_angstrom": [[6.769, 0.0, 0.0], [0.0, 10.154, 0.0], [-1.697, -0.052, 36.435]], "species": ["Te", "Te", "Te", "Te", "Te", "Te", "Pd", "Pd", "Pd", "Pd", "Pd", "Pd", "As", "As", "As", "As", "As", "As", "B", "B", "B", "B", "B", "B", "As", "As", "As", "As", "As", "As", "B", "B", "B", "B", "B", "B", "As", "As", "As", "As", "As", "As", "B", "B", "B", "B", "B", "B", "As", "As", "As", "As", "As", "As", "B", "B", "B", "B", "B", "B", "As", "As", "As", "As", "As", "As", "B", "B", "B", "B", "B", "B", "As", "As", "As", "As", "As", "As", "B", "B", "B", "B", "B", "B", "As", "As", "As", "As", "As", "As", "B", "B", "B", "B", "B", "B", "As", "As", "As", "As", "As", "As", "B", "B", "B", "B", "B", "B", "As", "As", "As", "As", "As", "As", "B", "B", "B", "B", "B", "B", "As", "As", "As", "As", "As", "As", "Pd", "Pd", "Pd", "Pd", "Pd", "Pd", "Te", "Te", "Te", "Te", "Te", "Te", "Pd", "Pd", "Pd", "Pd", "Pd", "Pd", "Te", "Te", "Te", "Te", "Te", "Te", "Pd", "Pd", "Pd", "Pd", "Pd", "Pd"], "cartesian_positions_angstrom": [[3.915, 0.094, -15.814], [6.322, 6.904, -15.757], [1.724, 3.498, -15.525], [5.116, 3.442, -14.87], [0.389, 0.007, -14.624], [3.171, 6.994, -14.492], [1.852, 5.02, -13.115], [5.359, 1.516, -13.115], [1.539, 1.886, -13.113], [4.798, 5.278, -13.06], [5.32, 8.403, -13.044], [1.408, 8.339, -13.021], [5.085, 3.385, -11.466], [1.658, 0.059, -11.429], [5.097, 10.098, -11.35], [1.704, 6.688, -11.329], [1.7, 3.433, -11.334], [5.078, 6.808, -11.282], [3.364, 10.15, -10.22], [3.419, 3.391, -10.201], [6.748, 3.404, -10.198], [0.011, 10.156, -10.165], [0.016, 6.744, -10.137], [3.379, 6.787, -10.134], [3.391, 1.694, -9.007], [6.762, 1.705, -8.989], [3.363, 8.483, -8.97], [3.406, 5.072, -8.968], [0.022, 8.463, -8.967], [6.757, 5.063, -8.954], [1.694, 1.699, -7.795], [5.077, 8.471, -7.786], [5.074, 1.694, -7.786], [1.698, 5.069, -7.777], [1.692, 8.47, -7.758], [5.077, 5.075, -7.756], [1.697, 3.381, -6.582], [5.078, 0.006, -6.584], [5.076, 6.778, -6.58], [1.696, 6.768, -6.58], [1.692, 0.012, -6.58], [5.074, 3.38, -6.575], [3.386, 0.004, -5.384], [3.384, 3.381, -5.379], [3.386, 6.77, -5.381], [-0.0, 0.006, -5.383], [0.002, 3.381, -5.384], [0.001, 6.771, -5.385], [3.385, 1.693, -4.185], [3.385, 5.078, -4.187], [3.384, 8.464, -4.188], [0.0, 1.694, -4.186], [0.0, 5.078, -4.19], [0.001, 8.464, -4.189], [5.077, 8.461, -2.992], [5.077, 1.692, -2.992], [5.077, 5.077, -2.992], [1.692, 8.461, -2.992], [1.692, 1.692, -2.992], [1.692, 5.077, -2.992], [5.077, 0.0, -1.795], [5.077, 3.384, -1.795], [5.077, 6.769, -1.795], [1.692, 0.0, -1.795], [1.692, 3.384, -1.795], [1.692, 6.769, -1.795], [0.0, 6.769, -0.598], [0.0, 0.0, -0.598], [0.0, 3.384, -0.598], [3.384, 6.769, -0.598], [3.384, 0.0, -0.598], [3.384, 3.384, -0.598], [0.0, 8.461, 0.598], [0.0, 1.692, 0.598], [0.0, 5.077, 0.598], [3.384, 8.461, 0.598], [3.384, 1.692, 0.598], [3.384, 5.077, 0.598], [1.692, 5.077, 1.795], [1.692, 8.461, 1.795], [1.692, 1.692, 1.795], [5.077, 5.077, 1.795], [5.077, 8.461, 1.795], [5.077, 1.692, 1.795], [1.692, 6.769, 2.992], [1.692, 0.0, 2.992], [1.692, 3.384, 2.992], [5.077, 6.769, 2.992], [5.077, 0.0, 2.992], [5.077, 3.384, 2.992], [3.384, 3.383, 4.196], [3.385, 6.771, 4.19], [3.383, -0.006, 4.19], [-0.001, 3.382, 4.184], [-0.001, 6.771, 4.182], [-0.0, -0.005, 4.181], [3.383, 5.086, 5.39], [3.384, 8.46, 5.398], [3.385, 1.68, 5.39], [0.003, 5.083, 5.372], [-0.0, 8.46, 5.381], [-0.004, 1.682, 5.373], [1.678, 1.679, 6.568], [5.09, 5.083, 6.568], [1.681, 8.452, 6.588], [1.681, 5.093, 6.585], [5.087, 8.465, 6.589], [5.086, 1.671, 6.584], [5.088, 3.383, 7.741], [1.679, 3.38, 7.741], [5.096, 6.771, 7.776], [1.671, 10.146, 7.777], [1.664, 6.779, 7.823], [5.101, 10.139, 7.823], [3.383, 3.38, 8.89], [3.415, 6.768, 8.95], [6.768, 3.379, 8.95], [3.351, -0.007, 8.953], [6.724, 6.8, 9.064], [0.042, 10.115, 9.065], [3.378, 5.052, 10.078], [3.387, 1.709, 10.08], [3.387, 8.456, 10.115], [6.711, 5.042, 10.174], [0.056, 1.718, 10.179], [6.768, 8.458, 10.371], [1.734, 4.994, 11.789], [5.032, 1.778, 11.792], [4.941, 4.618, 11.841], [1.83, 2.146, 11.847], [4.868, 9.072, 11.937], [1.906, 7.842, 11.939], [4.276, 6.761, 13.25], [2.504, 10.149, 13.249], [6.774, 3.386, 13.341], [3.377, 3.367, 14.25], [5.703, 10.079, 14.364], [1.076, 6.817, 14.359], [1.18, 4.16, 15.725], [3.475, 0.79, 15.694], [5.6, 7.596, 15.641], [5.594, 2.596, 15.696], [1.176, 9.286, 15.635], [3.306, 5.939, 15.682], [1.122, 1.645, 16.927], [3.383, 8.441, 16.961], [5.654, 5.098, 16.935], [2.281, 5.064, 18.142], [4.515, 1.716, 18.109], [6.766, 8.411, 18.161], [6.86, 5.966, 19.517], [2.176, 2.542, 19.368], [4.473, 9.353, 19.356], [4.632, 4.28, 19.368], [6.769, 0.768, 19.348], [2.322, 7.604, 19.403]]}, "structure_relaxed_in_r2scan": {"lattice_angstrom": [[6.769, 0.0, 0.0], [0.0, 10.154, 0.0], [-1.69, -0.004, 36.562]], "species": ["Te", "Te", "Te", "Te", "Te", "Te", "Pd", "Pd", "Pd", "Pd", "Pd", "Pd", "As", "As", "As", "As", "As", "As", "B", "B", "B", "B", "B", "B", "As", "As", "As", "As", "As", "As", "B", "B", "B", "B", "B", "B", "As", "As", "As", "As", "As", "As", "B", "B", "B", "B", "B", "B", "As", "As", "As", "As", "As", "As", "B", "B", "B", "B", "B", "B", "As", "As", "As", "As", "As", "As", "B", "B", "B", "B", "B", "B", "As", "As", "As", "As", "As", "As", "B", "B", "B", "B", "B", "B", "As", "As", "As", "As", "As", "As", "B", "B", "B", "B", "B", "B", "As", "As", "As", "As", "As", "As", "B", "B", "B", "B", "B", "B", "As", "As", "As", "As", "As", "As", "B", "B", "B", "B", "B", "B", "As", "As", "As", "As", "As", "As", "Pd", "Pd", "Pd", "Pd", "Pd", "Pd", "Te", "Te", "Te", "Te", "Te", "Te", "Pd", "Pd", "Pd", "Pd", "Pd", "Pd", "Te", "Te", "Te", "Te", "Te", "Te", "Pd", "Pd", "Pd", "Pd", "Pd", "Pd"], "cartesian_positions_angstrom": [[3.892, -0.011, -15.866], [6.236, 6.738, -15.872], [1.677, 3.333, -15.608], [5.078, 3.372, -14.859], [0.258, -0.138, -14.57], [3.069, 6.849, -14.6], [1.778, 4.926, -13.131], [5.346, 1.507, -13.076], [1.594, 1.816, -13.13], [4.803, 5.252, -13.089], [4.983, 8.484, -13.086], [1.746, 8.483, -13.042], [5.076, 3.386, -11.453], [1.684, 0.067, -11.379], [5.084, 10.093, -11.306], [1.706, 6.702, -11.39], [1.693, 3.376, -11.331], [5.062, 6.837, -11.326], [3.368, 10.16, -10.177], [3.412, 3.378, -10.206], [6.743, 3.392, -10.208], [0.017, 10.148, -10.162], [0.011, 6.765, -10.194], [3.37, 6.766, -10.168], [3.39, 1.699, -8.985], [6.755, 1.703, -8.988], [3.359, 8.462, -8.978], [3.396, 5.068, -8.986], [0.024, 8.452, -8.979], [6.761, 5.072, -8.989], [1.69, 1.698, -7.793], [5.076, 8.463, -7.8], [5.075, 1.689, -7.78], [1.694, 5.07, -7.793], [1.692, 8.461, -7.763], [5.077, 5.074, -7.779], [1.689, 3.384, -6.592], [5.076, -0.005, -6.589], [5.078, 6.774, -6.594], [1.694, 6.762, -6.588], [1.69, 0.007, -6.586], [5.08, 3.38, -6.589], [3.383, 0.002, -5.388], [3.384, 3.384, -5.393], [3.386, 6.766, -5.39], [-0.002, 0.001, -5.386], [0.0, 3.387, -5.388], [0.0, 6.765, -5.39], [3.385, 1.694, -4.191], [3.385, 5.075, -4.192], [3.384, 8.46, -4.193], [-0.0, 1.694, -4.191], [-0.001, 5.077, -4.189], [-0.0, 8.459, -4.192], [5.077, 8.461, -2.992], [5.077, 1.692, -2.992], [5.077, 5.077, -2.992], [1.692, 8.461, -2.992], [1.692, 1.692, -2.992], [1.692, 5.077, -2.992], [5.077, 0.0, -1.795], [5.077, 3.384, -1.795], [5.077, 6.769, -1.795], [1.692, 0.0, -1.795], [1.692, 3.384, -1.795], [1.692, 6.769, -1.795], [0.0, 6.769, -0.598], [0.0, 0.0, -0.598], [0.0, 3.384, -0.598], [3.384, 6.769, -0.598], [3.384, 0.0, -0.598], [3.384, 3.384, -0.598], [0.0, 8.461, 0.598], [0.0, 1.692, 0.598], [0.0, 5.077, 0.598], [3.384, 8.461, 0.598], [3.384, 1.692, 0.598], [3.384, 5.077, 0.598], [1.692, 5.077, 1.795], [1.692, 8.461, 1.795], [1.692, 1.692, 1.795], [5.077, 5.077, 1.795], [5.077, 8.461, 1.795], [5.077, 1.692, 1.795], [1.692, 6.769, 2.992], [1.692, 0.0, 2.992], [1.692, 3.384, 2.992], [5.077, 6.769, 2.992], [5.077, 0.0, 2.992], [5.077, 3.384, 2.992], [3.385, 3.385, 4.195], [3.385, 6.772, 4.191], [3.384, -0.002, 4.191], [0.0, 3.385, 4.185], [0.0, 6.771, 4.185], [0.0, -0.002, 4.185], [3.382, 5.086, 5.39], [3.385, 8.462, 5.395], [3.387, 1.684, 5.389], [0.004, 5.081, 5.377], [-0.0, 8.461, 5.384], [-0.003, 1.689, 5.375], [1.682, 1.681, 6.565], [5.087, 5.089, 6.566], [1.684, 8.458, 6.588], [1.684, 5.088, 6.587], [5.085, 8.466, 6.589], [5.085, 1.683, 6.586], [5.086, 3.396, 7.746], [1.684, 3.374, 7.746], [5.096, 6.774, 7.775], [1.674, 10.15, 7.776], [1.672, 6.778, 7.812], [5.098, 10.147, 7.812], [3.384, 3.385, 8.924], [3.41, 6.768, 8.96], [6.769, 3.385, 8.946], [3.36, 0.002, 8.96], [6.739, 6.797, 9.058], [0.03, 10.127, 9.058], [3.368, 5.064, 10.116], [3.403, 1.706, 10.117], [3.385, 8.462, 10.116], [6.752, 5.046, 10.163], [0.018, 1.724, 10.163], [6.768, 8.462, 10.35], [1.712, 5.093, 11.852], [5.059, 1.68, 11.853], [5.006, 4.649, 11.841], [1.764, 2.12, 11.839], [4.869, 8.941, 11.98], [1.897, 7.983, 11.977], [4.171, 6.655, 13.299], [2.601, 10.265, 13.293], [6.769, 3.387, 13.378], [3.384, 3.375, 14.531], [5.682, 10.077, 14.37], [1.093, 6.845, 14.376], [1.134, 4.193, 15.809], [3.466, 0.805, 15.797], [5.591, 7.61, 15.625], [5.644, 2.576, 15.801], [1.18, 9.308, 15.618], [3.308, 5.956, 15.805], [1.135, 1.657, 17.002], [3.384, 8.46, 17.035], [5.636, 5.104, 17.008], [2.218, 5.067, 18.212], [4.552, 1.685, 18.201], [6.768, 8.466, 18.197], [6.777, 5.973, 19.495], [2.202, 2.511, 19.462], [4.513, 9.269, 19.464], [4.573, 4.221, 19.45], [6.749, 0.772, 19.484], [2.245, 7.618, 19.445]]}}], "notes_on_the_results": {"notes": ["in cells 1 and 2 the two interfaces together are rich in the semiconductor's anions, as the search could choose among a face's endings and add atoms; a real contact with fewer to draw on could have another barrier", "at hole barriers under 0.23 eV the Fermi level is inside r²SCAN's own valence band, whose holes may hold the barrier up", "the search could add or remove atoms at the chemical potentials given, as if from a reservoir, and the interface energy includes what that gained; had the two crystals been their only source, with pure elements left over, the same cells would give 0.73 J/m², or less if those elements reacted in turn"]}, "run_times": ["structure search with the learned potential PET-MAD, 2 runs (149 to 156 atoms): 873 to 961 s each on 16 vCPUs (AMD EPYC).", "r²SCAN relaxation in our DFT code, 2 runs (149 to 156 atoms): 481 to 510 s each on 16 vCPUs (AMD EPYC, Intel Xeon).", "r²SCAN single point in our DFT code (149 atoms): 1,072 s on 16 vCPUs (AMD EPYC).", "r²SCAN single point in our DFT code (156 atoms): 630 s on 16 vCPUs (AMD EPYC)."]}